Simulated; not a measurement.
{"formula": "WMo2Te2Se4", "space_group": "P3m1", "property": "refractive index and optical absorption", "method": {"name": "r²SCAN with spin–orbit coupling, by independent particles, with the shift that would give HSE06's gap without the coupling, and without excitons, local fields or phonons", "program": "dft", "known_error": "In our tests it missed 15 measured gaps of compounds of Tl, Pb or Bi by 0.4 eV on average, mostly too low, and eight refractive indices were 4% too high."}, "notes": ["Each transition is smeared by 0.1 eV, which limits how well an onset is placed.", "The remaining notes are on the crystal's structure and ground state.", "The ground state's two gaps alone don't show whether spin–orbit coupling has inverted the bands.", "Without spin–orbit coupling, a narrow gap in r²SCAN+rVV10 of a compound of Sb, Te, Hg or Tl can be too wide as well as too narrow.", "With spin–orbit coupling a gap in r²SCAN+rVV10 is usually too narrow, unless the bands are inverted, so it needn't be nearer the real one than the gap without."], "caution": "Some of these results are doubtful; see the notes after them.", "structure": {"cell": {"a": 3.379, "c": 20.844}, "sites": [["W", "1a", 0, 0, 0], ["Mo", "1a", 0, 0, 0.3601], ["Mo", "1b", "1/3", "2/3", 0.671], ["Te", "1b", "1/3", "2/3", 0.0894], ["Te", "1b", "1/3", "2/3", 0.9105], ["Se", "1a", 0, 0, 0.5926], ["Se", "1a", 0, 0, 0.7494], ["Se", "1b", "1/3", "2/3", 0.2818], ["Se", "1b", "1/3", "2/3", 0.4385]], "relaxed_in": "r²SCAN+rVV10", "starting_structure": "a calculated one from the Alexandria database"}, "values": {"refractive_index_at_long_wavelengths": 3.69, "electronic_permittivity": 13.6, "refractive_index_at_589_nm": 4.27, "refractive_index_at_589_nm_by_polarisation": {"across c": 4.63, "along c": 3.47}, "birefringence_at_long_wavelengths": 0.836, "birefringence_at_589_nm": 1.158, "abbe_number": null, "onset_of_direct_absorption_at_1_per_μm_eV": 1.26, "onset_above_band_gap_eV": 0.71, "onset_of_direct_absorption_at_10_per_μm_eV": 1.74, "direct_absorption_at_589_nm_per_μm": 19, "efficiency_of_an_ideal_solar_cell_0.5_μm_thick_by_direct_absorption_percent": 9.9}, "ground_state": {"method": "r²SCAN+rVV10", "program": "dft", "energy_above_hull_meV_per_atom": 65, "magnetic_order": "none"}, "notes_on_the_results": {"notes": ["Every transition is moved up by 0.28 eV, which without the coupling would make the least direct gap 0.78 eV, as in HSE06. The coupling narrows r²SCAN's least direct gap by 0.23 eV, to 0.27 eV, which the shift makes 0.55 eV. It narrows r²SCAN's band gap by 0.23 eV, and the same change turns the 0.78 eV in HSE06 into 0.55 eV.", "Direct absorption that is under 1 per μm, but can still matter in a thick piece, begins at the least direct gap of 0.55 eV.", "Some polarisation reaches 1 per μm at 1.24 eV, and at 1.54 eV all of them do, a spread of 0.30 eV. By axis, it is first reached at 1.24 eV across c and 1.54 eV along c.", "Up to 8 eV, the mean ε₂, smoothed by 0.1 eV, has peaks of 17 at 2.8 eV and 16 at 4.9 eV.", "Light of 589 nm lies above the direct gap, so the index there is the real part of a complex one, which we haven't tested and which can change fast with the wavelength. The mean index rises by 0.3481 from 656 to 486 nm, for an Abbe number of 9.4, which doesn't count, since the crystal absorbs at or near those wavelengths.", "Sunlight (AM1.5G) offers 64.8 mA/cm² above the band gap of 0.55 eV, of which a film 500 nm thick on a mirror, with no reflection at its front, absorbs 39.0. With only the radiative loss of a perfect absorber with that gap, a film's efficiency would be 9.9%. That is as uncertain as the absorption near the edge.", "Without the coupling, by the same functional and shift, absorption would reach 1 per μm at 1.45 eV, which is 0.67 eV above its band gap of 0.78 eV; the spread between polarisations would be 0.42 eV; at 589 nm the absorption would be 16 per μm and the index 4.40; a film's efficiency would be 14.7%.", "Local fields would lower the index and the absorption most for light polarised perpendicular to its layers. In our tests on four layered semiconductors, that index less the one within the layers was 0.2 to 0.6 too high, so a large birefringence may be half the real one, and a small one many times too small or of the wrong sign. The shift exceeds the unshifted direct gap with the coupling, so the strength of the absorption near the edge is uncertain. The coupling could be strong enough here to have inverted the bands, which this crystal's symmetry wouldn't show. If it has, this isn't an ordinary insulator's spectrum.", "The onsets share the error of HSE06's gap. In our tests on 27 semiconductors to which it gave under 1 eV, HSE06 missed the measured gap by 0.2 eV on average.", "The remaining notes are on the crystal's structure and ground state.", "Another structure of this formula, one from the Materials Project in space group P3m1 too but with its atoms arranged differently, lies 9 meV per atom below the crystal."]}, "run_times": {"this_property": ["r²SCAN single point, 2 runs (9 atoms): 7 s (98 k-points) and 15 s (242 k-points) on 4 vCPUs.", "r²SCAN single point with band energies, 2 runs (9 atoms, 144 k-points): 14 s (bands at 20 k-points) and 26 s (bands at 102 k-points) on 4 vCPUs (AMD EPYC).", "HSE06 single point with band energies (9 atoms, 144 k-points, bands at 7 k-points): 47 s on 16 vCPUs (AMD EPYC).", "HSE06 single point (9 atoms, 144 k-points): 33 s on 16 vCPUs (Intel Xeon).", "r²SCAN+SOC single point with band energies (9 atoms, 144 k-points, with a search for the band edges over many further k-points): 22 s on 16 vCPUs (AMD EPYC).", "r²SCAN+SOC ground state and band symmetries (9 atoms, 128 k-points): 66 s on 16 vCPUs (Intel Xeon).", "r²SCAN+SOC single point with independent-particle optics (9 atoms, 225 k-points, 6,075-point k-mesh for the optics, 246 bands): 11 min on 16 vCPUs (AMD EPYC).", "r²SCAN single point with independent-particle optics (9 atoms, 225 k-points, 6,075-point k-mesh for the optics, 123 bands): 1.7 min on 16 vCPUs (AMD EPYC).", "r²SCAN single point with independent-particle optics (9 atoms, 225 k-points, 123 bands, k·p interpolation between the k-points): 64 s on 4 vCPUs (AMD EPYC).", "Together these used 4.2 vCPU-hours."]}}